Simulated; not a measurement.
{"formula": "CuCrO2", "space_group": "R-3m", "property": "the elastic constants, and the bulk, shear and Young's moduli", "method": {"name": "small strains, starting from the crystal as relaxed in vdW-DF2", "program": "VASP 6.6.1", "run_in": "vdW-DF2", "as_run": ["VASP strained the relaxed crystal, in vdW-DF2."], "by_quantity": ["bulk modulus: vdW-DF2, Hill's mean"], "in_general": "The cell is strained slightly along each independent direction, its atoms are relaxed, and the elastic constants are read from the stresses, in the ground state's own method and magnetic order. The moduli are Hill's means for a dense polycrystal at 0 K. They say how a perfect crystal gives at first, and nothing of when it yields or breaks. Our DFT code, VASP or ABINIT gives the forces and stresses, and our own scripts fit the constants to them. Outside our DFT code they also relax the atoms, and they correct VASP's stress for its cutoff."}, "notes": ["VASP strained the relaxed crystal, in vdW-DF2."], "values": {"bulk_modulus_in_GPa": 139, "shear_modulus_in_GPa": 55, "Young's_modulus_in_GPa": 145}, "structure": {"cell": {"a": 3.054, "c": 17.542}, "sites": [["Cu", "3a", 0, 0, 0], ["Cr", "3b", 0, 0, 0.5], ["O", "6c", 0, 0, 0.108]], "relaxed_in": "vdW-DF2", "starting_structure": "a measured one from the Crystallography Open Database"}, "notes_on_the_results": {"notes": ["Elastic constants in GPa (atoms relaxed under strains of about 1%, x along a and y in the plane of a and b, averaged over magnetic domains): C₁₁ = 197, C₁₂ = 64.7, C₁₃ = 108, C₃₃ = 388, C₄₄ = 33.7, C₁₄ = −4.4.", "A polycrystal, by Hill's mean: bulk modulus 139 GPa, shear modulus 54.6 GPa, Young's modulus 145 GPa, Poisson's ratio 0.33."]}, "run_times": {"this_calculation": ["The learned potential PET-OMat, finite-difference Hessian to precondition DFT's relaxation, 9 runs (16 atoms): 8 to 11 s each on 4 vCPUs (Intel Xeon), summing to 86 s.", "VASP, vdW-DF2 relaxation in a fixed cell for the elastic constants, 9 runs (16 atoms, 120 k-points, spin-polarised): from 4.9 min (2 steps) to 21 min (4 steps) on 32 vCPUs, summing to 1.7 h.", "Together these used 55 vCPU-hours."]}}